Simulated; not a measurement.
{"formula": "ScCo6As4", "space_group": "P-6m2", "property": "plasma frequency and Fermi velocity", "method": {"name": "r²SCAN", "program": "The DFT code and BoltzTraP2 26.3.1", "known_error": "In our tests on 28 metals, its plasma frequencies missed the measured ones by 13% in the median and were mostly too high, most of all in the magnets Fe and FeSn, at 1.7 and 2.6 times the measured."}, "notes": ["BoltzTraP2 interpolated the bands from 350 irreducible k-points. The sums over the Fermi surface are at 300 K, without spin–orbit coupling, averaged over magnetic domains. The plasma frequency is Drude's, unscreened. All electrons are taken to have one mean free path λ, which isn't calculated. Correlations that make electrons heavier are left out.", "These are the figures of the magnetic order that is given, and can change much with that order.", "The remaining notes are on the crystal's structure and ground state.", "r²SCAN puts the magnetic metals Cr, Fe and Co too low in energy beside many of their compounds, so one that has been made can seem unstable, most of all where that element is among its competing phases.", "A non-collinear magnetic order, of which none was calculated, may be lower.", "r²SCAN can give a metal moments that are too large, or that the real one lacks, and can choose the wrong order."], "caution": "The crystal's structure or ground state is in some doubt; see the notes after the results.", "structure": {"cell": {"a": 6.761, "c": 3.585}, "sites": [["Sc", "1a", 0, 0, 0], ["Co", "3j", 0.5345, 0.4655, 0], ["Co", "3k", 0.2015, 0.7985, 0.5], ["As", "1c", "1/3", "2/3", 0], ["As", "3k", 0.8154, 0.1846, 0.5]], "relaxed_in": "r²SCAN", "starting_structure": "a calculated one, made by putting other elements into a structure from the Materials Project or the Crystallography Open Database and relaxing it with the learned potential PET-OMat"}, "values": {"plasma_frequency_eV": 1.33, "rms_fermi_velocity_1e5_m_per_s": 1.47, "resistivity_times_mean_free_path_1e-16_ohm_m2": 45.7, "lowest_plasma_frequency_eV": 0.81, "highest_plasma_frequency_eV": 2.0, "resistivity_times_mean_free_path_along_best_axis_1e-16_ohm_m2": 21.6, "resistivity_times_mean_free_path_along_worst_axis_1e-16_ohm_m2": 104}, "ground_state": {"method": "r²SCAN", "program": "dft", "energy_above_hull_meV_per_atom": 58, "magnetic_order": "antiferromagnetic"}, "notes_on_the_results": {"notes": ["The plasma frequency is 0.81 eV in the ab plane and 2.00 along c, with a root mean square of 1.33. On their own k-mesh, these sums have 0.40 states per eV and atom at the Fermi level.", "The resistivity times λ is 104 × 10⁻¹⁶ Ω m² in the ab plane and 21.6 along c, with a harmonic mean of 45.7.", "The remaining notes are on the crystal's structure and ground state.", "In its magnetic order, a distortion shifts atoms by up to 0.02 Å, which is averaged out in the structure that is given."]}, "run_times": {"this_property": ["r²SCAN single point with band energies, 6 runs (22 atoms, 448 k-points, spin-polarised): from 74 s (bands at 60 k-points) to 4.3 min (bands at 320 k-points) on 16 vCPUs (AMD EPYC), summing to 17 min.", "BoltzTraP2, band interpolation and Boltzmann transport, 3 runs (22 atoms, 20 bands): from 5 s (60 irreducible k-points) to 6 s (350 irreducible k-points) on 4 vCPUs (AMD EPYC), summing to 16 s.", "Together these used 4.5 vCPU-hours."]}}